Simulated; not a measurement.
{"material": "amorphous Ta₆₁Zr₂₆N₁₃", "nominal_atomic_percent": {"N": 13.0, "Ta": 61.0, "Zr": 26.0}, "how_its_cells_were_made": "The learned potential PET-MAD-S 1.6 cooled 6 melts of about 100 atoms (starting temperature 4400 to 4500 K) at 99 to 300 K/ps, with its pressure corrected to DFT's, to 45% of their starting temperature, and then to 300 K in a few ps. VASP, in r²SCAN at one k-point, without spin, then relaxed each glass's atoms and volume at 0 K. Springs keep nitrogen atoms from pairing while a cell is hot, so a real melt might lose that nitrogen as gas. So fast a quench leaves more disorder than a real glass has, and the composition may really crystallise or unmix.", "cell": "Number 5 of 6. One cell's values scatter about the glass's.", "atoms_in_the_cell": {"N": 13, "Ta": 61, "Zr": 26}, "structure": {"method": "A learned potential's quench, relaxed in r²SCAN by VASP.", "cubic_cell_side_angstrom": 12.222, "positions_angstrom": {"N": [[7.04, 5.57, 3.73], [5.63, 1.17, 6.98], [9.63, 5.39, 6.39], [6.94, 6.88, 8.8], [6.79, 3.54, 10.11], [1.49, 10.63, 8.29], [10.04, 9.91, 1.19], [0.94, 7.76, 10.95], [4.1, 9.02, 10.93], [10.57, 6.32, 2.51], [8.49, 9.51, 4.11], [5.45, 9.2, 8.4], [4.81, 11.7, 0.26]], "Ta": [[0.64, 9.51, 9.81], [3.51, 9.96, 4.89], [4.47, 3.49, 1.34], [7.41, 8.95, 9.03], [12.11, 0.95, 5.06], [6.74, 3.44, 3.4], [3.79, 4.49, 4.03], [7.96, 11.45, 10.4], [2.15, 6.67, 9.52], [3.39, 1.01, 0.75], [11.94, 8.81, 0.25], [2.12, 9.44, 2.36], [4.53, 1.74, 3.38], [8.07, 6.65, 7.06], [3.17, 3.98, 8.72], [5.11, 8.69, 2.65], [9.39, 2.49, 3.97], [4.89, 11.3, 2.38], [9.49, 12.03, 0.68], [7.37, 7.68, 4.02], [5.27, 3.1, 6.14], [10.65, 1.67, 9.25], [0.9, 5.23, 7.45], [11.47, 6.71, 9.73], [7.32, 7.29, 0.66], [6.95, 4.5, 0.1], [5.89, 5.66, 5.39], [7.33, 1.04, 5.59], [10.18, 9.04, 8.82], [8.15, 3.93, 6.13], [8.85, 11.58, 7.73], [10.33, 4.34, 8.29], [11.24, 1.21, 2.42], [9.19, 9.07, 11.64], [4.53, 0.21, 5.44], [10.48, 4.23, 11.3], [0.51, 2.15, 7.58], [2.07, 11.81, 6.67], [2.4, 5.48, 1.91], [3.17, 7.36, 4.12], [8.7, 9.15, 6.25], [10.74, 11.35, 10.33], [8.69, 5.5, 2.6], [11.31, 1.8, 11.92], [7.61, 0.63, 2.96], [10.17, 6.56, 0.4], [0.25, 7.29, 2.52], [9.0, 2.92, 1.32], [6.6, 10.49, 4.68], [5.46, 5.97, 2.28], [1.2, 5.71, 4.7], [3.45, 5.88, 6.71], [4.9, 2.84, 10.71], [5.05, 0.17, 10.46], [11.57, 10.65, 2.42], [0.53, 3.95, 9.8], [9.87, 8.32, 2.76], [0.67, 5.93, 12.01], [9.89, 1.74, 6.64], [3.83, 5.25, 11.5], [3.9, 1.33, 8.16]], "Zr": [[8.35, 2.21, 10.93], [7.1, 1.96, 8.38], [5.91, 9.86, 11.85], [11.21, 4.08, 5.42], [11.56, 4.38, 2.13], [0.65, 11.95, 0.44], [2.36, 2.74, 5.74], [1.69, 2.74, 2.75], [11.01, 7.04, 6.63], [1.72, 8.49, 7.17], [7.78, 10.06, 2.01], [6.01, 11.25, 7.68], [6.44, 1.1, 0.68], [1.85, 3.11, 11.98], [11.66, 11.22, 7.46], [6.06, 4.85, 8.51], [3.17, 7.74, 0.24], [8.42, 6.26, 10.2], [3.57, 10.14, 9.04], [2.04, 12.15, 3.43], [2.95, 10.58, 11.98], [0.41, 9.45, 4.75], [9.66, 11.41, 4.53], [5.42, 8.34, 6.43], [4.97, 7.47, 9.72], [1.49, 0.36, 9.75]]}}, "density": {"method": "The volume that VASP's r²SCAN gave after the learned potential's quench.", "known_error": "Against 31 measured amorphous metals it was 3% high on average, and its root-mean-square error in a change was 9%.", "g_per_cm3": 12.4}, "resistivity": {"method": "Calculated by the Kubo–Greenwood formula, in r²SCAN without spin, by our plane-wave PAW DFT code, at 500 eV on a shifted 3×3×3 mesh. The formula's delta function is broadened to a half-width of 0.1 eV at 1/e of its height. The conductivity is averaged over the axes. The structure is VASP's relaxed one, with no thermal motion, so the temperature enters only by the Fermi function. Spin–orbit coupling, localisation beyond the cell, and a real sample's impurities, voids and surfaces are left out.", "known_error": "It narrowly missed our bar on 93 measured amorphous metals with under 40% of Mn, Fe and Co. It was about 10% low on average, and the root-mean-square error of the logarithm was 26% (32% among films), against 53% for one constant. By a split made afterwards, the 71 that are based on transition metals give 21% against 28%, with 83% of clearly different pairs in the right order, where our bar is 85%. All ten that measure over 300 µΩ cm came out at 0.4 to 0.7 of that. Only one of the 93 held nitrogen, and none was a boride or phosphide of an early transition metal.", "at_300_k_microohm_cm": 174.0, "at_other_broadenings_microohm_cm": {"0.05 eV": 178.0, "0.2 eV": 171.0, "0.4 eV": 162.0}, "notes_on_the_results": {"cautions": ["Among the checked alloys that were calculated at 100 to 200 µΩ cm, one constant did as well as this method (22%), so a small difference from another such alloy may not be real."]}}, "density_of_states": {"method": "Our sums over the same levels, in r²SCAN without spin, by our plane-wave PAW DFT code, each broadened by exp(−x²/s²) with s = 0.15 eV, and counting both spins.", "known_error": "It wasn't checked against measurements. A measured Sommerfeld coefficient is larger than the bare one, by the electrons' coupling to vibrations and spins.", "at_the_fermi_level_per_ev_and_atom": 0.77}, "run_times": ["r²SCAN ground state and Kubo–Greenwood sums in our DFT code (100 atoms): 498 s on 16 vCPUs (AMD EPYC)."]}